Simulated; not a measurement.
{"film": "amorphous In–Ga–Zn oxide (In:Ga:Zn = 3:1:2)", "defect": "an oxygen vacancy", "method": "Plane-wave PAW DFT in VASP 6.6.1, with the potentials In_d, Ga_d_GW, Zn, O and H, at 450 eV, in a periodic amorphous cell of about 72 metal atoms, made self-consistent at the one k-point (¼, ¼, ¼). Each run begins with a rough one in PBEsol, which in a charged cell gives a BRMIX warning, as it starts from neutral atoms. Every run is a single point at a structure that r²SCAN relaxed in our DFT code, in a cell that a learned potential had quenched. A defect's structure is a minimum from a search about one site. It needn't be the lowest there, nor its charge the stable one. The cell has one defect for about 100 O, and a uniform background cancels any charge. Its O are matched to the perfect film's by the least movement, which also names any vacant site, and a distance from the defect is from the nearest of that site and its H. The O K edge is the absorption of X-rays by one O's 1s electron, in the dipole approximation, as the mean of three polarisations. The cell is made self-consistent, without spin, with a whole 1s electron or half of one taken from that O and from the cell, in the meta-GGA r²SCAN or LAK. With that density held, the empty levels are found at four special k-points. A line's energy is its level, plus the cost in total energy of the whole hole in the same functional, plus one constant for each method, which puts crystalline ZnO's highest peak at 537.6 eV, the median of seven published spectra, which span 1.1 eV. Lines are Gaussians, 1 eV wide at half height, and there are no vibrations or excitations of a second electron. Everything is for 528 to 548 eV. The edge is where the cross-section first reaches 0.25 Mb, the mean energy is weighted by it, and a peak is a maximum that stands out by 3% of the highest. An initial-state shift is the depth of r²SCAN's 1s level with no hole, less the mean in the perfect cell. For that, the levels of the half of the atoms that lie furthest from the defect are aligned with the perfect cell's. The O is the hydroxyl's, or at a vacancy the one within 4 Å whose level the vacancy changes most, up or down. It's compared with the O at the same site of the perfect film. A film's spectrum would be the mean over all its O. In, Ga and Zn count as bonded to O within 2.65, 2.35 and 2.5 Å, and to H within 2.45, 2.2 and 2.25, and H to O within 1.3.", "film's_making": "The film is modelled by 7 cubic, periodic and stoichiometric cells of 168 atoms, with no surface and no hydrogen of their own. A learned potential cooled each from a melt, at 10 K/ps from 1,900 to 700 K, at no pressure. 1 more of this film's cells was dropped for beginning to crystallise. r²SCAN relaxed the cells to zero pressure, though a cube keeps a shear stress of about 1 GPa, and aged them: it put a vacancy (neutral, and +2) or a proton at each O, or a hydride beside each metal atom, relaxed, undid that and relaxed again, and kept any form that was over 0.04 eV lower with no O–O or metal–metal bond. A wider search can still find lower ones. A sputtered or ALD film isn't made so, and its structure may differ.", "known_errors": "At three sites in r²SCAN with a whole hole, a 3×3×3 mesh in place of the four k-points changed the cross-section by 1% on average, and moved the edge and peaks by at most 0.1 eV, though a faint peak can come or go. No larger cell was tried, and no second code has repeated a spectrum.", "lab_check": "Six measured peaks of crystalline β-Ga₂O₃, In₂O₃ and Mg(OH)₂ were compared with our nearest ones. On the scale that we had fixed beforehand, from the highest peaks of ZnO and MgO, r²SCAN's with a whole hole were 1.0 eV off on average, or 30% of the peaks' spacing, which misses our bar of 15%. That matched different peaks of MgO, so after seeing the spectra we set the scale here on ZnO alone. On it the miss is 0.5 eV (15%) with a whole hole in either functional, which is no fresh test. Half a hole does as well on the oxides, but gives no separate first peak in the hydroxide. The heights weren't checked, and we found no measured spectrum of a film like these or of a defect.", "series": "O K edges: oxygen vacancies in amorphous In–Ga–Zn oxide (In:Ga:Zn = 3:1:2)", "cell": {"name": "cell 2, site 148", "atoms_with_no_defect": "In36 Ga12 Zn24 O96", "side_Å": 12.87, "film's_density_g/cm³": 6.19}, "charge": "0", "metals_about_the_vacant_site_in_the_perfect_film": "In2Ga", "atoms_within_4_Å_of_the_defect_or_described_below,_by_their_numbers_in_this_cell,_xyz_in_Å": "the vacant site: 0.00 0.00 0.00; In 11: -0.91 1.06 -0.61; In 6: 0.15 -1.55 0.54; O 144: 1.99 1.38 0.06; O 165: 1.88 -1.68 -0.77; O 163: -1.95 1.24 1.49; O 91: -2.73 -0.24 -0.86; O 123: 1.97 -1.08 1.89; Ga 37: 2.26 0.72 1.73; O 93: -0.66 -1.12 2.81; O 119: 0.79 1.22 2.74; O 125: -1.70 -2.52 0.65; Ga 43: -0.97 0.70 2.91; O 159: -0.47 3.18 -0.12; In 21: 3.20 0.16 -1.15; Zn 51: -2.09 -1.53 -2.28; Zn 55: -3.40 -0.06 0.99; Zn 61: 1.39 3.25 0.30; O 166: -1.36 2.34 -2.44; O 99: -1.17 -0.36 -3.46; Zn 68: 1.09 -1.06 3.63; O 155: 1.23 -3.60 1.21", "about_this_form": ["In r²SCAN this form's highest filled level lies over the conduction edge or within 0.3 eV of it, so in a larger cell the band may take its electrons.", "The perfect film here is a lower form of the cell, to which the search for this defect led.", "The film doesn't go back once this defect is undone, so its changes include a lasting rearrangement."], "O": "atom 91", "is": "the most changed O within 4 Å", "neighbours_(and_how_many_O_each_metal_has)": "Ga at 1.85 Å (5 O), Zn at 1.97 Å (4 O), Zn at 2.02 Å (4 O), In at 2.25 Å (4 O)", "from_the_defect_Å": 2.87, "in_the_perfect_film": "Ga at 1.84 Å (4 O), Zn at 1.95 Å (5 O), Zn at 2.04 Å (4 O), In at 2.15 Å (6 O)", "moved_from_there_Å": 0.1, "initial-state_shift_in_r²SCAN_eV": -0.11, "of_which_the_change_from_the_perfect_film_eV": -0.62, "absorption_in_the_perfect_film": {"cross-section_in_Mb_at_every_0.5_eV_from_528_eV": {"r²SCAN, whole hole": "0.00 0.00 0.00 0.00 0.00 0.00 0.01 0.04 0.09 0.20 0.38 0.63 0.91 1.15 1.22 1.06 0.92 0.84 0.71 0.55 0.54 0.67 0.77 0.71 0.64 0.66 0.63 0.54 0.48 0.45 0.45 0.45 0.47 0.48 0.44 0.39 0.38 0.38 0.37 0.37 0.39", "r²SCAN, half a hole": "0.00 0.00 0.00 0.00 0.00 0.01 0.03 0.06 0.13 0.21 0.32 0.49 0.76 1.13 1.28 1.19 1.10 0.96 0.74 0.65 0.70 0.84 0.88 0.80 0.81 0.84 0.79 0.71 0.63 0.58 0.55 0.57 0.60 0.57 0.51 0.48 0.47 0.45 0.43 0.45 0.45", "LAK, whole hole": "0.00 0.00 0.00 0.00 0.00 0.00 0.01 0.04 0.10 0.22 0.40 0.64 0.91 1.14 1.18 1.00 0.87 0.80 0.67 0.52 0.52 0.64 0.72 0.67 0.61 0.64 0.61 0.53 0.46 0.43 0.42 0.43 0.46 0.48 0.43 0.38 0.37 0.38 0.37 0.36 0.38"}, "peaks_in_eV_(and_Mb)": {"r²SCAN, whole hole": "534.8 (1.23), 539.0 (0.77), 544.4 (0.49)", "r²SCAN, half a hole": "534.9 (1.28), 538.8 (0.89), 540.4 (0.84), 544.1 (0.60)", "LAK, whole hole": "534.8 (1.20), 539.0 (0.72), 544.4 (0.48)"}, "edge_eV": {"r²SCAN, whole hole": 532.65, "r²SCAN, half a hole": 532.71, "LAK, whole hole": 532.59}, "mean_energy_eV": {"r²SCAN, whole hole": 539.03, "r²SCAN, half a hole": 539.35, "LAK, whole hole": 539.01}}, "absorption_with_the_defect": {"cross-section_in_Mb_at_every_0.5_eV_from_528_eV": {"r²SCAN, whole hole": "0.00 0.00 0.00 0.00 0.01 0.04 0.08 0.16 0.26 0.38 0.53 0.70 0.85 0.89 0.92 0.94 0.91 0.83 0.68 0.63 0.59 0.53 0.53 0.59 0.62 0.62 0.57 0.54 0.57 0.59 0.61 0.62 0.57 0.49 0.43 0.38 0.36 0.36 0.36 0.37 0.39", "r²SCAN, half a hole": "0.00 0.00 0.00 0.01 0.04 0.08 0.13 0.21 0.27 0.35 0.47 0.67 0.86 0.92 0.97 1.03 1.06 0.95 0.83 0.77 0.67 0.61 0.62 0.66 0.73 0.71 0.66 0.67 0.70 0.75 0.81 0.77 0.68 0.60 0.53 0.46 0.44 0.43 0.44 0.46 0.46", "LAK, whole hole": "0.00 0.00 0.00 0.00 0.01 0.04 0.09 0.18 0.28 0.39 0.54 0.70 0.84 0.89 0.92 0.90 0.86 0.76 0.63 0.60 0.56 0.50 0.51 0.57 0.60 0.59 0.54 0.52 0.54 0.57 0.59 0.60 0.55 0.49 0.43 0.38 0.35 0.35 0.35 0.37 0.38"}, "peaks_in_eV_(and_Mb)": {"r²SCAN, whole hole": "535.4 (0.94), 540.3 (0.62), 543.3 (0.62)", "r²SCAN, half a hole": "535.9 (1.07), 540.2 (0.74), 543.1 (0.81)", "LAK, whole hole": "535.0 (0.92), 540.2 (0.60), 543.3 (0.60)"}, "edge_eV": {"r²SCAN, whole hole": 531.93, "r²SCAN, half a hole": 531.84, "LAK, whole hole": 531.86}, "mean_energy_eV": {"r²SCAN, whole hole": 539.02, "r²SCAN, half a hole": 539.25, "LAK, whole hole": 538.98}}, "change_from_the_perfect_film_eV": {"edge": {"r²SCAN, whole hole": -0.72, "r²SCAN, half a hole": -0.87, "LAK, whole hole": -0.73}, "mean energy": {"r²SCAN, whole hole": -0.02, "r²SCAN, half a hole": -0.1, "LAK, whole hole": -0.03}}, "run_times": ["r²SCAN ground state, with core levels and field gradients, in VASP, 2 runs (167 to 168 atoms): 397 to 607 s each on 16 vCPUs (Intel Xeon).", "r²SCAN single point with a core hole, and its absorption at that density, in VASP, 2 runs (167 to 168 atoms): 2,052 to 2,071 s each on 16 vCPUs (AMD EPYC, Intel Xeon).", "r²SCAN single point with half a core hole, and its absorption at that density, in VASP, 2 runs (167 to 168 atoms): 2,501 to 2,672 s each on 16 vCPUs (AMD EPYC).", "LAK single point with a core hole, and its absorption at that density, in VASP, 2 runs (167 to 168 atoms): 2,216 to 2,931 s each on 16 vCPUs (AMD EPYC).", "LAK ground state, with core levels and field gradients, in VASP, 2 runs (167 to 168 atoms): 793 to 798 s each on 16 vCPUs (AMD EPYC, Intel Xeon)."]}